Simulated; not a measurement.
{"formula": "Na2MgMnF6", "space_group": "P2_1/c", "property": "relaxed structure and formation energy", "method": {"name": "r²SCAN+U (U = 1.7 eV on Mn)", "program": "dft", "known_error": "On oxides and halides with a U in our tests, it missed measured formation enthalpies by 0.03 eV per atom and volumes by 1% on average. Its competing phases and elements may have used any of our builds. Put on one zero, their energies agreed within 0.13 meV per atom in nine of ten, but about one magnetic run in fifty ended in another state."}, "notes": ["A learned potential took the relaxation's first steps, and DFT finished it. No distortion of lower symmetry was looked for, except any that an order of spins or orbitals brings, so the crystal may be unstable against one.", "The hull is built from a list of measured and predicted phases of these elements, in the same method. Most of those were relaxed by a learned potential and then loosely by DFT, which in a few left the potential's cell as it was.", "The energies of the metals with a U, and of O₂, F₂ and Cl₂, each have a shift that is fitted to measured formation enthalpies.", "In our tests on fluorides of Cr and Co, the method favoured the metal's higher valence by about 0.2 eV per metal atom, which bears on the energy above the hull.", "A label such as F1 counts that element's sites, in the structure's order.", "The formation energy is relative to bcc Na, hcp Mg, Mn's fitted energy and F₂'s fitted energy.", "Our list of phases has no other structure of this formula, so none was compared.", "In our tests on five chlorides and bromides, the gap in r²SCAN with a U was up to 1.5 eV too narrow. We have tested no fluoride, whose gap may be several eV too narrow.", "r²SCAN+U can choose the wrong magnetic order, or give one to a crystal that really has none."], "caution": "Some of these results are doubtful; see the notes after them.", "structure": {"cell": {"a": 5.408, "b": 5.627, "c": 9.477, "beta": 124.69}, "sites": [["Na", "4e", 0.2333, 0.0584, 0.7505], ["Mg", "2a", 0, 0, 0], ["Mn", "2d", 0.5, 0, 0.5], ["F", "4e", 0.1251, 0.2075, 0.439], ["F", "4e", 0.2397, 0.6915, 0.4437], ["F", "4e", 0.3524, 0.0444, 0.2411]], "relaxed_in": "r²SCAN+U (U = 1.7 eV on Mn)", "before_relaxation": {"source": "a calculated one from the Alexandria database", "space_group": "P2_1/c", "cell": {"a": 5.504, "b": 5.7, "c": 9.664, "beta": 124.66}, "sites": [["Na", "4e", 0.2358, 0.0538, 0.7507], ["Mg", "2a", 0, 0, 0], ["Mn", "2d", 0.5, 0, 0.5], ["F", "4e", 0.1292, 0.208, 0.4407], ["F", "4e", 0.2404, 0.6932, 0.4453], ["F", "4e", 0.3487, 0.043, 0.2408]]}}, "values": {"formation_energy_eV_per_atom": -3.246, "energy_above_hull_meV_per_atom": 4, "band_gap_eV": 4.16, "gap_is_direct": true, "least_direct_gap_eV": 4.16, "density_g_per_cm3": 3.35, "volume_Å3_per_atom": 11.86, "magnetic_order": "ferromagnetic", "kind_of_order_is_decided_in_this_method": false, "net_moment_μB_per_formula_unit": 5.0, "dimensions_of_bonding": 3, "is_polar": false, "nearest_neighbours_Å": {"Mg–F": 1.98, "Mn–F": 2.1, "Na–F": 2.27}, "neighbours": {"Na": "8 F at 2.27 to 2.79 Å [1 more F at 3.27 Å]", "Mg": "6 F (2 at 1.98 and 4 at 1.99 Å) [MgF₆ octahedron]", "Mn": "6 F (2 at 2.10, 2 at 2.11 and 2 at 2.12 Å) [MnF₆ octahedron, angles 87 to 93°]", "F1": "1 Mg at 1.99 Å, 1 Mn at 2.11 Å and 3 Na (1 at 2.29, 1 at 2.54 and 1 at 2.79 Å)", "F2": "1 Mg at 1.98 Å, 1 Mn at 2.10 Å and 3 Na (1 at 2.29, 1 at 2.56 and 1 at 2.77 Å)", "F3": "1 Mg at 1.99 Å, 1 Mn at 2.12 Å and 2 Na at 2.27 and 2.34 Å"}, "shortest_distances_of_other_pairs_Å": {"Na–Mn": 3.16, "Na–Mg": 3.16, "Na–Na": 3.78, "Mg–Mn": 3.9}, "lowest_mixture_of_other_formulas": [{"formula": "NaMgF3", "space_group": "Pnma", "share_of_atoms": 0.5, "formation_energy_eV_per_atom": -3.526, "structure_is_from": "the Materials Project"}, {"formula": "NaMnF3", "space_group": "Pnma", "share_of_atoms": 0.5, "formation_energy_eV_per_atom": -2.974, "structure_is_from": "the Materials Project"}], "energy_above_that_mixture_meV_per_atom": 4}, "notes_on_the_results": {"notes": ["The lowest orders that were compared lie within 1 meV per magnetic atom of each other, so in this method the crystal would order only below about 10 K, if at all, unless other pairs of spins couple more strongly.", "Through its 8 F, Na shares faces with 1 Mg and 1 Mn, edges with 4 Na, 2 Mg and 2 Mn, and corners with 6 Na, 1 Mg and 1 Mn. Through its 6 F, Mg shares faces with 2 Na, edges with 4 Na, and corners with 2 Na and 6 Mn. Through its 6 F, Mn shares faces with 2 Na, edges with 4 Na, and corners with 2 Na and 6 Mg.", "The relaxed crystal is itself among the listed phases, one from Alexandria.", "The magnetic order is undecided, since the lowest states are too close to rank with confidence.", "The gap depends on the order: in r²SCAN+U and on the same k-points, another state, with opposed spins and no net moment, has a gap that is 0.24 eV wider.", "Occupations of the d shells' natural orbitals, out of 1 for each spin, with U = 1.7 eV on Mn: Mn, majority 1.00 × 5 and minority 0.07 × 2, 0.03, 0.02 × 2.", "The band gap is direct, at Γ. Both edges of the gap belong to the majority spin."]}, "run_times": {"relaxation_and_ground_state": ["The learned potential PET-OMat, first guess at the structure, which DFT may not use (20 atoms): 7 s on 4 vCPUs (AMD EPYC).", "r²SCAN+U single point, 8 runs (spin-polarised): from 12 s (20 atoms, 36 k-points, light settings) to 36 s (40 atoms, 12 k-points, light settings) on 4 vCPUs (Intel Xeon), summing to 2.5 min.", "r²SCAN+U single point, 7 runs (spin-polarised): from 9 s (40 atoms, 18 k-points, light settings) to 52 s (40 atoms, 84 k-points) on 16 vCPUs (Intel Xeon), summing to 2.8 min.", "r²SCAN+U relaxation (20 atoms, 36 k-points, spin-polarised, 6 steps): 15 s on 16 vCPUs (Intel Xeon).", "r²SCAN+U single point with band energies, 2 runs (20 atoms, 168 k-points, spin-polarised): 12 s (bands at 21 k-points) and 28 s (bands at 99 k-points) on 16 vCPUs.", "Together these used 70 vCPU-minutes."]}}